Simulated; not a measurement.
{"formula": "Hg2Ge2AsP3", "space_group": "C2", "property": "surface energy and work function", "of": {"face": "(0 0 1)", "termination": "half a plane of As, with Hg at 0.68 Å beneath it as cut"}, "method": {"name": "r²SCAN on a slab", "program": "dft"}, "notes": ["The cut leaves half of one plane on each side, and a face that ends in a whole plane can have very different values.", "The cut breaks 5.6 Hg–P (2.56 Å), 2.8 Ge–As (2.43 Å) and 2.8 Hg–As (2.65 Å) bonds per nm², for the two new faces together.", "The slab is bare and stoichiometric. A learned potential (PET-OMat) chose its cut and starting positions, from which r²SCAN relaxed it.", "The values leave out spin–orbit coupling.", "The remaining notes are on the crystal's structure and ground state.", "The ground state's two gaps alone don't show whether spin–orbit coupling has inverted the bands."], "caution": "Some of these results are doubtful; see the notes after them.", "structure": {"cell": {"a": 12.421, "b": 5.773, "c": 5.803, "beta": 117.37}, "sites": [["Hg", "4c", 0.1303, 0, 0.8684], ["Ge", "4c", 0.1263, 0.4854, 0.38], ["As", "2a", 0, 0.7164, 0], ["P", "2b", 0, 0.2701, 0.5], ["P", "4c", 0.2494, 0.2365, 0.282]], "relaxed_in": "r²SCAN", "starting_structure": "a calculated one from the Open Quantum Materials Database", "slab": {"atoms": 48, "thickness_A": 15.5, "surface_cell": {"a": 5.77, "b": 12.42, "gamma": 90.0}}}, "values": {"surface_energy_J_per_m2": null, "work_function_eV": null}, "ground_state": {"method": "r²SCAN", "program": "dft", "energy_above_hull_meV_per_atom": 22, "magnetic_order": "none"}, "notes_on_the_results": {"notes": ["More than 3.5 Å below the face, neighbouring atoms move 0.5 Å against each other as the slab relaxes, so it may no longer be a piece of this crystal. So its figures are unreliable, and none is given as a value.", "The remaining notes are on the crystal's structure and ground state.", "In r²SCAN, a gap as narrow as this crystal's is often half the real one, or less."], "on_the_method": {"known_error": "None applies, since it gives no value."}}, "run_times": {"this_property": ["The learned potential PET-OMat, first guess at the structure, which DFT may not use (8 atoms): 12 s on 4 vCPUs (AMD EPYC).", "The learned potential PET-OMat, screening and relaxations of candidate slabs, 3 runs (at most 112 atoms): from 78 s (1 face) to 4.3 min (15 faces) on 16 vCPUs (AMD EPYC), summing to 7.0 min.", "r²SCAN relaxation in a fixed cell, 8 runs (cell with vacuum): from 64 s (24 atoms, 42 k-points, 6 steps) to 3.0 min (48 atoms, 28 k-points, 11 steps) on 16 vCPUs (AMD EPYC), summing to 15 min.", "r²SCAN single point, 16 runs: from 31 s (8 atoms, 1,040 k-points) to 2.0 min (48 atoms, 48 k-points, cell with vacuum) on 16 vCPUs (AMD EPYC), summing to 18 min.", "r²SCAN single point with band energies, 4 runs (48 atoms, cell with vacuum): from 2.0 min (50 k-points, bands at 18 k-points) to 2.6 min (48 k-points, bands at 17 k-points) on 16 vCPUs (AMD EPYC), summing to 9.3 min.", "Together these used 13 vCPU-hours.", "These runs were for 8 cuts of its faces together."]}}